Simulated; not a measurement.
{"formula": "NaBS2", "space_group": "R-3c", "property": "point defect", "of": {"defect": "V on Na's site"}, "method": {"name": "r²SCAN supercell at one k-point, searched from several starting structures in PBEsol, corrected for its size, and set against HSE06's band edges", "program": "VASP 6.6.1, with our DFT code for the band edges and the permittivity, and pydefect 0.10.1 for the correction", "known_error": "Twenty-nine levels of Ti to Cu, nearly all in tetrahedral semiconductors, were 0.2 eV from measured ones on average, but both in gaps of over 3.5 eV were 0.8 too high; formation energies were 0.5 eV off for Schottky and Frenkel pairs, nearly all in halides, and a like calculation of neutral oxygen vacancies was 0.8 eV off."}, "notes": ["Charges from +4 to −2 were calculated, in a supercell of 48 atoms whose images lie 10.0 Å apart. There, at one mean-value k-point, away from Γ, VASP relaxed 40 defect structures with PBEsol, and then, with r²SCAN, the best at each charge that the defect held. A relaxation stops, often at its first step in the second functional, once it is predicted to gain under 4 meV more in the first or 8 meV in the second, and that gain is counted. One that runs out of steps may have up to 50 meV left. The size correction (after Kumagai and Oba) uses a static permittivity of 7.4 to 9.5 by axis.", "Only the nearest neighbours are listed, so longer bonds may be left out.", "The remaining notes are on the crystal's structure and ground state.", "The gap in r²SCAN is typically 20 to 30% too narrow, by our tests."], "caution": "Some of these results are doubtful; see the notes after them.", "structure": {"cell": {"a": 15.09, "c": 7.475}, "sites": [["Na", "18e", 0.4624, 0, 0.25], ["B", "18e", 0.1182, 0, 0.25], ["S", "18e", 0.2354, 0, 0.25], ["S", "18e", 0.8764, 0, 0.25]], "relaxed_in": "r²SCAN", "starting_structure": "a measured one from the Crystallography Open Database"}, "values": {"stable_charges": null, "transition_levels": null, "formation_energy_with_fermi_level_at_valence_band_top_eV": null, "formation_energy_with_fermi_level_in_mid_gap_eV": null}, "ground_state": {"method": "r²SCAN", "program": "our DFT code", "energy_above_hull_meV_per_atom": 3, "magnetic_order": "none"}, "notes_on_the_results": {"notes": ["The band edges are HSE06's, by our DFT code, 3.5 eV apart. Aligned by the mean electrostatic potential, HSE06's valence-band top lies 0.42 eV below r²SCAN's, and its conduction-band bottom 0.21 eV above r²SCAN's, whose gap is 2.87 eV with the supercell's settings. Unless it is said below, a deep level stays put while those edges move, so its depth changes by that edge's shift.", "The defect's levels aren't settled, since at a charge of +4 and −2 the whole cell rearranged. Started from the same rearrangement, the perfect supercell gains nothing that matters in PBEsol, so the rearrangement is the defect's own, and reaches too far for this cell.", "The study goes on without counting those runs of the defect, so none of the numbers below is settled. That leaves no calculated state at a charge of +4, though one there may be stable. It may lie far lower, so any formation energy below may be far too high, and any charge beyond those that were calculated is a guess. As the Fermi level rises through the gap, the defect's charge goes from +2 to +1, then 0, then −1. (+2/+1) lies 0.57 eV above the valence-band top and 2.92 eV below the conduction-band bottom. (+1/0) lies 2.20 eV above the valence-band top and 1.30 eV below the conduction-band bottom. (0/−1) lies 2.77 eV above the valence-band top and 0.72 eV below the conduction-band bottom.", "At a charge of +2, with two unpaired electrons and 91% of the atoms' spin on one V, it has 5 S at 2.36 to 2.74 Å and 2 B at 2.95 to 3.44 Å, where Na had 7 S at 2.95 to 3.43 Å and 2 B at 3.40 Å (of which 2 S are now 3.57 to 3.89 Å away), and lies 0.6 Å off the site, and 2 S atoms have moved 0.8 to 1.0 Å off their sites. At a charge of +1, with three unpaired electrons and 96% of the atoms' spin on one V, it has 5 S at 2.45 to 2.61 Å and 2 B at 2.70 to 2.75 Å, where Na had 7 S at 2.95 to 3.43 Å and 2 B at 3.40 Å (of which 1 B is now 3.66 Å away and 3 S are now 3.86 to 4.56 Å away), and lies 1.5 Å off the site. At a charge of 0, with four unpaired electrons and 89% of the atoms' spin on one V, it has 2 B at 2.48 to 2.54 Å and 5 S at 2.48 to 2.68 Å, where Na had 7 S at 2.95 to 3.43 Å and 2 B at 3.40 Å (of which 1 B is now 3.79 Å away and 3 S are now 4.01 to 4.66 Å away), and lies 1.5 Å off the site. At a charge of −1, with three unpaired electrons and 85% of the atoms' spin on one V, it has 2 B at 2.15 to 2.42 Å and 5 S at 2.48 to 2.65 Å, where Na had 7 S at 2.95 to 3.43 Å and 2 B at 3.40 Å (of which 1 B is now 3.94 Å away and 3 S are now 4.25 to 4.95 Å away), and lies 1.8 Å off the site.", "Formation energy, not settled: 2.32 eV with the Fermi level in mid-gap (0.00 eV at the valence-band top and 2.06 eV at the conduction-band bottom), under the conditions of growth that favour the defect most, with chemical potentials, counted from the elements at 0 K, of −2.01 eV for V and −1.74 eV for Na, in equilibrium with solid Na₃BS₃ from the Materials Project, solid Na₃B₅S₉ from the Materials Project, solid Na₄B₉S₉ (structure by analogy) and solid NaVS₂ from the Materials Project. These energies put the crystal 3 meV per atom above its competing phases of other formulas, which is within the functional's error, so it is taken as level with them, which narrows the chemical potentials' range or fixes them.", "At a charge of 0 the defect can capture a hole from the valence-band top, which frees 2.20 eV. Its luminescence isn't settled, since its levels aren't, so these numbers are only for information. The atoms then move, by 3.1 amu^½ Å in mass-weighted distance, and give 0.58 eV to phonons, so the emission peaks at 1.62 eV. Of that relaxation, 0.25 eV is the correction for the cell's size, mostly for the ions' polarisation beyond it. The motion and its forces are only those within the cell. By the forces that set off that motion, the phonons' mean energy is 49 meV, and so the Huang–Rhys factor is 12. That makes the band 0.40 eV wide at half its height in the cold, and 0.46 eV at 300 K. The two states' parabolas cross 1.1 eV up, which is the classical barrier to capture without light. Any error in HSE06's gap passes into these energies.", "At a charge of +4, +2, +1, 0 and −2 at least one starting structure didn't settle, or rearranged the whole cell, and is left out. Where V has a partly filled d or f shell, its levels are less sure, since r²SCAN misplaces such a shell. The spin isn't settled, since with one unpaired electron the charge of −1 lies only about 0.03 eV higher than with three.", "These further numbers aren't settled. States at a charge of +4 and −2 aren't counted, since the whole cell rearranged. If they are counted, then by r²SCAN's own states, at +4, +3, +2, +1, 0, −1 and −2, the uncounted state at a charge of +4 misses being stable by 1.96 eV, and the uncounted state at a charge of −2 misses being stable by 0.41 eV."]}, "run_times": {"this_property": ["Our DFT code, r²SCAN single point (24 atoms, 3×3×3 k-mesh): 10 s on 4 vCPUs (Intel Xeon).", "Our DFT code, HSE06 single point with band energies (24 atoms, 3×3×3 k-mesh, bands at 2 k-points): 94 s on 16 vCPUs (Intel Xeon).", "Our DFT code, r²SCAN single point with band energies (24 atoms, 54 k-points, bands at 4 k-points): 15 s on 4 vCPUs (Intel Xeon).", "Our DFT code, r²SCAN DFPT Γ-point phonons, permittivity and Born charges with their ground state (24 atoms, 32 k-points, further k-points of its own for the field's response): 1.8 min on 16 vCPUs (Intel Xeon).", "pydefect, finite-size charge corrections, 43 runs: 2 to 5 s each on 4 vCPUs (AMD EPYC), summing to 2.1 min.", "Its runs, timed or not, include those on the perfect crystal, and any on an element, but not those behind its hull of competing phases."]}}